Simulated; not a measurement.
{"formula": "Y2MgPtO6", "space_group": "P2_1/c", "property": "dielectric response", "method": {"name": "r²SCAN perturbation theory, at 0 K", "program": "dft", "known_error": "In our tests against measurements, in r²SCAN, electronic permittivities under 5, in transition metals' compounds, were typically 10% off (4 crystals), and static ones under 20 were 4% off (85, mostly measured at room temperature)."}, "notes": ["The indices and the reflectance, at normal incidence, hold well below the gap and above the vibrations, and the polarisability is by Clausius and Mossotti's relation. A single permittivity is a mean over directions, and the single index and the reflectance follow from the mean electronic permittivity. The principal indices are listed lowest first, and the birefringence is their spread.", "Tensors have x along a and y in the plane of a and b, and a Born tensor is that of the atom at its site's listed position, with a row for each direction of the field. An element's sites are numbered in the structure's order.", "The listed frequencies are harmonic, at Γ and transverse, with each degenerate set given once. Stability away from Γ wasn't calculated.", "The values leave out spin–orbit coupling.", "The remaining notes are on the crystal's structure and ground state.", "In our tests on compounds of Rh, Ir, Pd, Pt or Au with oxygen or a halogen, the gap in r²SCAN was typically 30 to 50% narrower than HSE06's, which may itself be too wide."], "structure": {"cell": {"a": 5.308, "b": 5.665, "c": 9.271, "beta": 124.46}, "sites": [["Y", "4e", 0.271, 0.0727, 0.7496], ["Mg", "2a", 0, 0, 0], ["Pt", "2d", 0.5, 0, 0.5], ["O", "4e", 0.1326, 0.0463, 0.2525], ["O", "4e", 0.2491, 0.6936, 0.0591], ["O", "4e", 0.3749, 0.1969, 0.06]], "relaxed_in": "r²SCAN", "starting_structure": "a guess, made by putting other elements into another crystal's structure, and relaxing or resizing it with learned potentials"}, "values": {"static_permittivity": 15.1, "electronic_permittivity": 4.73, "ionic_permittivity": 10.4, "refractive_index": 2.18, "principal_refractive_indices": [2.149, 2.175, 2.203], "birefringence": 0.054, "reflectance_below_the_gap": 0.137, "electronic_polarisability_Å3_per_formula_unit": 15.2, "static_permittivity_tensor": [[15.7, 0, 0.2], [0, 13.5, 0], [0.2, 0, 16.2]], "electronic_permittivity_tensor": [[4.72, 0, -0.04], [0, 4.85, 0], [-0.04, 0, 4.63]], "born_charges_e": [{"site": "Y", "mean": 3.91, "tensor": [[4.02, -0.19, -0.3], [-0.27, 4.06, 0.15], [0.11, 0.55, 3.66]]}, {"site": "Mg", "mean": 2.43, "tensor": [[2.34, -0.31, 0.45], [0.31, 2.56, 0.05], [-0.38, 0.23, 2.38]]}, {"site": "Pt", "mean": 2.45, "tensor": [[2.45, 0, 0.21], [-0.23, 2.47, -0.06], [-0.01, 0.14, 2.44]]}, {"site": "O1", "mean": -2.12, "tensor": [[-2.18, -0.33, -0.43], [-0.41, -1.75, 0.28], [-0.41, 0.12, -2.42]]}, {"site": "O2", "mean": -2.11, "tensor": [[-2.39, 0.33, 0.11], [0.27, -2.08, -0.06], [0.22, 0.01, -1.85]]}, {"site": "O3", "mean": -2.13, "tensor": [[-1.84, -0.31, 0.3], [-0.27, -2.75, 0.49], [0.28, 0.42, -1.8]]}], "infrared_active_frequencies_cm-1": [85, 127, 143, 160, 161, 165, 171, 185, 200, 258, 290, 299, 301, 309, 320, 347, 351, 366, 380, 398, 423, 430, 448, 467, 474, 499, 521, 572, 574, 586, 598, 599, 617], "permittivity_that_each_adds": [0.01, 0.71, 0.09, 0.33, 0.05, 1.83, 1.97, 0.25, 0.78, 0.0, 0.35, 0.33, 0.17, 0.01, 0.08, 0.19, 0.07, 0.06, 0.08, 0.59, 0.06, 0.1, 0.44, 0.63, 0.11, 0.12, 0.01, 0.02, 0.34, 0.34, 0.0, 0.21, 0.04], "other_optical_frequencies_cm-1": [133, 141, 141, 147, 172, 220, 255, 270, 283, 312, 318, 340, 404, 421, 431, 450, 454, 509, 610, 611, 617, 648, 657, 661], "highest_polar_longitudinal_frequency_cm-1": 699}, "ground_state": {"method": "r²SCAN", "program": "dft", "energy_above_hull_meV_per_atom": 20, "magnetic_order": "none"}, "notes_on_the_results": {"notes": ["Of the 10.4 that the ions add to the mean permittivity, 1.97 comes from the vibration at 171 cm⁻¹ (kinetic energy 59% Y and 31% Pt) and 1.83 from that at 165 cm⁻¹ (52% Y and 38% Pt). The lowest vibration that adds 0.1 or more is at 127 cm⁻¹ (65% Pt, 22% O and 12% Y), and adds 0.71. The polar vibrations' mean frequency, weighted by what each adds and taken over inverse squares, is 203 cm⁻¹.", "The lowest optical vibration's kinetic energy is 46% Y, 32% Pt and 21% O, and the highest one's 100% O.", "The structure's symmetry forbids piezoelectricity."]}, "run_times": {"this_property": ["r²SCAN DFPT Γ-point phonons, permittivity and Born charges with their ground state (20 atoms, 72 k-points, further k-points of its own for the field's response): 58 s on 16 vCPUs (Intel Xeon)."]}}